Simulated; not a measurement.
{"material": "amorphous SiO₂/largely crystalline HfO₂ with an oxide layer of 75% Ac and 25% Pm", "family": "dipole layers between amorphous silica and largely crystalline hafnia", "design": {"dopant": "Ac", "codopant": "Pm", "share": 25}, "added_cations_1e14_per_cm2": {"Ac": 5.44, "Pm": 1.81}, "method": "Learned potentials made this structure. NEP89 quenched the two films, and PET-MAD relaxed them, and then, with every mass set to 25 u, melted the middle of the stack at 5000 K, held it at 3200 K for 4.5 ps, cooled it to 1400 K in 9 ps and then to 100 K, and relaxed it. r²SCAN in our DFT code at 500 eV (PAW, Γ point, dipole correction) then relaxed it for up to 12 steps, towards 0.12 eV/Å. Atoms tagged 0 stayed where the potentials put them, and those tagged 2 moved as one body. The undoped stacks' and crystalline oxides' values were calculated beforehand in our DFT code, with the same PAW files. A threshold shift is the vacuum step of a blank, which is the same stack with a layer of HfO₂, less this stack's. The learned potential is poor for open 4f shells, so it melted La in place of Pm, and only the DFT relaxation tells the two apart. There Pm is trivalent, with its 4f electrons held in the core, so their levels are left out of the gap.", "check_against_measurements": "This method missed its check: for six elements, differences between mean shifts were 0.32 V off, where 0.25 was allowed and predicting no change gives 0.44. That supports a large change's direction, and not its size. The other quantities are unchecked. No measured shift was compared for Ac. No measured shift was compared for Pm.", "limits": "There is no silicon channel, gate metal or fixed charge, and the layer was put at the interface by hand. The potentials have no explicit long-range electrostatics. PET-MAD's energies favour large dipoles more than r²SCAN's do, so it probably exaggerates differences between layers. The slab's free faces can set its gap. The melt's height is fixed by an assumed volume for each oxide, which the added thickness mostly repeats.", "note": "This is one small glass. Its step scatters from glass to glass by 0.6 to 1.2 V, depending on the layer, so only the mean of many is a prediction. A state's shares are as our DFT code divides it among the atoms, and another division would give other shares.", "caution": "Some of these results are doubtful; see the notes after them.", "zero_of_the_shifts": "The blank only adds HfO₂ to HfO₂, which should shift nothing, yet its vacuum step lies 0.26 ± 0.05 V from that of the stack with no layer, for an unknown cause. So the zero of these shifts is unsure by about that much, and those from the blank were mostly more negative than the measured ones.", "threshold_shift_of_all_cells_V": {"mean": -0.536, "standard_error": 0.059, "cells": 127, "mean_from_the_stack_with_no_layer": -0.267}, "r2SCAN": {"vacuum_step_hafnia_less_silica_eV": -2.086, "slab_gap_eV": 3.529, "highest_filled_state_shares": {"Si": 0.01, "O": 0.88, "Hf": 0.0, "Ac": 0.09, "Pm": 0.01}, "lowest_empty_state_shares": {"Si": 0.0, "O": 0.4, "Hf": 0.6, "Ac": 0.0, "Pm": 0.0}, "threshold_shift_V": 0.307, "largest_force_left_eV_per_angstrom": 0.071, "dopants": {"Ac": {"effective_coordination_number": 5.39, "oxygen_bond_angstrom": 2.525, "share_of_its_oxygens_on_Si": 0.38, "share_of_its_oxygens_on_Hf": 0.52}, "Pm": {"effective_coordination_number": 5.67, "oxygen_bond_angstrom": 2.368, "share_of_its_oxygens_on_Si": 0.7, "share_of_its_oxygens_on_Hf": 0.1}}, "Si_O_Si_bridges": 43, "oxygens_on_one_Si": 10, "O_O_bonds": 0}, "structure_from_the_learned_potentials": {"cell_angstrom": [10.5, 10.5, 30.0], "elements": "Si O O Si O O O O O O O O O O Si O O O O Si O Si O Si O O O Si O O Si O Si Si O O O O O Si O O Si Si Si Si Si O O O O O O Si Si O O O Si Si Si Si O O O O O O Si Si O O O O O Hf O O Hf Hf O O O Hf Hf O Hf O Hf O O Hf O O O O O O O O O O Hf Hf O Hf O Hf Hf Hf O O Hf O O O O O O O O Hf O O O O O O Hf O O Hf O Hf Hf O Hf O Hf Hf Hf O O O O Ac Ac Ac O Pm Pm Ac O O O O O O O O Ac O Ac O", "tags": "01100000110010110111111101010010011001101110101111100110110000110000011012222112121222122211122222122121112111112111221112112121122211112221212211111111111111111111", "positions_angstrom": [[5.218, 5.362, 8.047], [1.876, 6.494, 11.608], [0.362, 3.844, 9.653], [4.324, 3.213, 6.158], [1.137, 1.319, 5.974], [6.629, 0.207, 6.176], [0.399, 10.289, 8.128], [4.559, 6.758, 7.488], [2.15, 7.753, 13.949], [1.445, 5.115, 13.886], [2.836, 3.386, 5.516], [2.194, 7.564, 6.704], [0.911, 8.445, 10.069], [7.838, 1.337, 8.293], [1.735, 2.983, 9.451], [9.953, 6.223, 10.202], [4.456, 1.588, 6.286], [8.887, 9.245, 9.51], [4.735, 7.05, 13.756], [9.266, 2.261, 13.526], [5.217, 5.154, 9.66], [4.562, 9.673, 9.529], [3.949, 0.06, 10.796], [7.293, 3.963, 11.629], [0.028, 6.51, 5.555], [1.358, 0.622, 15.381], [10.154, 7.907, 7.709], [1.008, 6.845, 10.309], [5.563, 3.87, 5.282], [4.366, 4.037, 7.58], [0.695, 1.029, 11.546], [4.326, 9.26, 6.335], [7.028, 4.199, 5.984], [10.444, 5.257, 8.959], [7.959, 9.046, 12.013], [3.38, 8.829, 8.7], [7.637, 2.713, 6.192], [4.007, 9.494, 13.276], [5.596, 2.433, 9.484], [1.472, 2.885, 6.252], [10.32, 7.065, 13.134], [5.61, 8.644, 10.146], [3.684, 8.193, 14.238], [0.607, 7.782, 6.385], [1.352, 6.553, 13.185], [0.201, 0.11, 6.506], [8.469, 10.02, 10.865], [5.624, 3.708, 11.694], [7.842, 3.294, 10.241], [7.988, 3.113, 12.859], [0.083, 2.228, 12.489], [1.792, 2.91, 7.844], [9.182, 0.542, 6.195], [4.802, 3.64, 10.238], [7.148, 1.932, 9.62], [9.522, 5.233, 7.605], [1.857, 0.301, 12.402], [1.447, 6.025, 8.935], [10.381, 8.952, 8.941], [7.81, 1.194, 6.692], [5.103, 0.162, 6.728], [3.623, 8.076, 7.274], [3.176, 3.446, 10.156], [7.418, 0.75, 10.701], [5.194, 0.178, 8.336], [0.514, 9.245, 5.671], [6.644, 5.122, 7.279], [0.252, 3.848, 5.779], [9.777, 5.136, 6.018], [3.52, 0.269, 12.37], [1.355, 1.597, 10.2], [8.309, 4.967, 5.296], [8.555, 9.818, 18.976], [5.464, 8.477, 22.894], [5.465, 5.758, 22.709], [1.967, 7.013, 24.291], [1.966, 5.759, 22.709], [6.261, 0.135, 15.587], [8.805, 5.787, 20.577], [5.462, 1.757, 24.282], [7.169, 9.707, 21.08], [3.712, 0.464, 24.647], [3.694, 9.836, 21.001], [7.213, 9.595, 23.18], [0.214, 4.35, 23.197], [1.961, 3.232, 22.9], [0.624, 0.505, 17.079], [7.21, 2.904, 24.717], [8.961, 1.757, 24.285], [8.964, 3.236, 22.904], [9.286, 1.974, 19.256], [2.077, 0.68, 20.56], [3.989, 1.806, 20.203], [7.213, 8.159, 24.713], [1.957, 0.509, 22.696], [8.968, 5.763, 22.715], [8.96, 0.51, 22.696], [1.966, 8.479, 22.893], [7.132, 6.938, 20.924], [0.211, 2.904, 24.718], [5.462, 0.506, 22.695], [5.692, 4.301, 18.918], [3.714, 4.347, 23.189], [9.51, 8.249, 17.525], [0.145, 4.899, 20.941], [5.562, 5.639, 20.468], [3.715, 8.161, 24.712], [2.01, 5.735, 20.535], [7.374, 3.136, 19.116], [0.216, 3.462, 19.018], [5.306, 7.181, 19.171], [3.757, 4.848, 20.986], [5.464, 7.011, 24.292], [3.927, 8.322, 15.842], [7.285, 8.348, 17.38], [2.229, 0.439, 18.522], [7.21, 0.463, 24.652], [3.717, 5.716, 24.664], [5.743, 10.023, 18.81], [9.205, 10.193, 16.556], [0.244, 10.232, 20.938], [3.715, 9.596, 23.176], [7.262, 4.436, 20.995], [9.017, 7.286, 19.267], [7.215, 5.716, 24.67], [0.859, 8.972, 17.508], [8.965, 8.482, 22.902], [2.204, 7.461, 19.85], [8.876, 0.477, 20.543], [5.464, 3.231, 22.898], [0.222, 5.716, 24.672], [1.96, 1.757, 24.284], [8.894, 4.523, 18.928], [5.384, 0.507, 20.6], [7.037, 8.35, 19.474], [0.912, 2.569, 17.38], [0.216, 9.597, 23.178], [0.209, 0.462, 24.653], [8.967, 7.014, 24.298], [7.197, 0.037, 17.21], [7.213, 4.35, 23.194], [1.828, 4.761, 18.781], [3.712, 2.905, 24.713], [0.219, 8.16, 24.711], [7.052, 1.717, 20.485], [5.938, 2.364, 14.725], [3.285, 8.693, 18.193], [9.291, 9.066, 14.071], [6.891, 2.033, 17.527], [6.283, 7.413, 11.951], [8.98, 5.398, 14.249], [6.085, 6.716, 15.813], [7.494, 7.447, 14.144], [8.625, 0.884, 13.926], [9.948, 0.036, 11.39], [9.488, 7.087, 16.007], [3.933, 2.994, 15.873], [6.897, 4.62, 15.203], [1.313, 2.46, 20.29], [7.63, 5.472, 11.962], [1.977, 2.795, 14.453], [9.848, 3.185, 14.7], [3.511, 3.041, 18.192], [3.969, 1.635, 13.116]]}, "structure_after_r2SCAN": {"cell_angstrom": [10.5, 10.5, 30.0], "elements": "Si O O Si O O O O O O O O O O Si O O O O Si O Si O Si O O O Si O O Si O Si Si O O O O O Si O O Si Si Si Si Si O O O O O O Si Si O O O Si Si Si Si O O O O O O Si Si O O O O O Hf O O Hf Hf O O O Hf Hf O Hf O Hf O O Hf O O O O O O O O O O Hf Hf O Hf O Hf Hf Hf O O Hf O O O O O O O O Hf O O O O O O Hf O O Hf O Hf Hf O Hf O Hf Hf Hf O O O O Ac Ac Ac O Pm Pm Ac O O O O O O O O Ac O Ac O", "tags": "01100000110010110111111101010010011001101110101111100110110000110000011012222112121222122211122222122121112111112111221112112121122211112221212211111111111111111111", "positions_angstrom": [[5.218, 5.362, 8.047], [1.843, 6.468, 11.594], [0.332, 3.834, 9.646], [4.324, 3.213, 6.158], [1.137, 1.319, 5.974], [6.629, 0.207, 6.176], [0.399, 10.289, 8.128], [4.559, 6.758, 7.488], [2.038, 7.773, 13.886], [1.436, 5.116, 13.877], [2.836, 3.386, 5.516], [2.194, 7.564, 6.704], [0.891, 8.441, 10.082], [7.838, 1.337, 8.293], [1.701, 2.969, 9.446], [9.925, 6.224, 10.184], [4.456, 1.588, 6.286], [8.868, 9.256, 9.464], [4.63, 7.029, 13.601], [9.211, 2.324, 13.462], [5.187, 5.142, 9.653], [4.562, 9.666, 9.527], [3.911, 0.082, 10.741], [7.242, 4.018, 11.554], [0.028, 6.51, 5.555], [1.184, 0.512, 15.24], [10.154, 7.907, 7.709], [0.981, 6.837, 10.304], [5.563, 3.87, 5.282], [4.366, 4.037, 7.58], [0.632, 1.012, 11.503], [4.326, 9.26, 6.335], [7.028, 4.199, 5.984], [10.43, 5.252, 8.961], [7.869, 9.044, 11.942], [3.38, 8.829, 8.7], [7.637, 2.713, 6.192], [3.934, 9.474, 13.188], [5.564, 2.433, 9.443], [1.472, 2.885, 6.252], [10.229, 6.991, 13.063], [5.59, 8.64, 10.169], [3.594, 8.169, 14.124], [0.607, 7.782, 6.385], [1.275, 6.526, 13.156], [0.201, 0.11, 6.506], [8.41, 10.018, 10.813], [5.595, 3.684, 11.664], [7.801, 3.334, 10.177], [7.98, 3.215, 12.777], [0.026, 2.224, 12.424], [1.792, 2.91, 7.844], [9.182, 0.542, 6.195], [4.765, 3.623, 10.216], [7.119, 1.95, 9.594], [9.522, 5.233, 7.605], [1.799, 0.286, 12.342], [1.426, 6.018, 8.929], [10.381, 8.952, 8.941], [7.81, 1.194, 6.692], [5.103, 0.162, 6.728], [3.623, 8.076, 7.274], [3.14, 3.426, 10.152], [7.385, 0.774, 10.68], [5.194, 0.178, 8.336], [0.514, 9.245, 5.671], [6.644, 5.122, 7.279], [0.252, 3.848, 5.779], [9.777, 5.136, 6.018], [3.46, 0.261, 12.305], [1.29, 1.575, 10.154], [8.309, 4.967, 5.296], [8.452, 9.781, 18.868], [5.352, 8.479, 22.757], [5.353, 5.76, 22.573], [1.855, 7.015, 24.154], [1.854, 5.761, 22.573], [6.177, 0.054, 15.445], [8.699, 5.743, 20.426], [5.35, 1.759, 24.146], [7.052, 9.669, 20.959], [3.6, 0.466, 24.511], [3.59, 9.804, 20.887], [7.101, 9.597, 23.043], [0.102, 4.352, 23.06], [1.849, 3.234, 22.764], [0.501, 0.43, 16.948], [7.098, 2.906, 24.58], [8.848, 1.759, 24.149], [8.851, 3.238, 22.768], [9.194, 1.962, 19.166], [1.977, 0.663, 20.408], [3.881, 1.764, 20.114], [7.101, 8.161, 24.577], [1.845, 0.511, 22.56], [8.856, 5.765, 22.579], [8.848, 0.512, 22.56], [1.854, 8.481, 22.756], [7.018, 6.891, 20.778], [0.099, 2.906, 24.582], [5.35, 0.508, 22.559], [5.604, 4.254, 18.79], [3.601, 4.349, 23.053], [9.401, 8.17, 17.391], [0.026, 4.852, 20.831], [5.455, 5.593, 20.311], [3.603, 8.163, 24.575], [1.888, 5.677, 20.396], [7.287, 3.088, 18.967], [0.12, 3.436, 18.824], [5.198, 7.118, 19.007], [3.651, 4.821, 20.853], [5.352, 7.013, 24.156], [3.857, 8.271, 15.73], [7.205, 8.301, 17.271], [2.122, 0.378, 18.404], [7.098, 0.465, 24.516], [3.605, 5.718, 24.528], [5.622, 9.966, 18.682], [9.092, 10.125, 16.438], [0.133, 10.22, 20.83], [3.602, 9.598, 23.039], [7.164, 4.402, 20.87], [8.91, 7.251, 19.154], [7.102, 5.718, 24.533], [0.749, 8.906, 17.371], [8.852, 8.484, 22.765], [2.067, 7.418, 19.786], [8.761, 0.448, 20.397], [5.352, 3.233, 22.761], [0.11, 5.718, 24.536], [1.848, 1.759, 24.147], [8.787, 4.5, 18.771], [5.276, 0.463, 20.455], [6.931, 8.31, 19.34], [0.812, 2.498, 17.232], [0.103, 9.599, 23.041], [0.097, 0.464, 24.516], [8.854, 7.016, 24.161], [7.087, -0.024, 17.058], [7.101, 4.352, 23.058], [1.701, 4.759, 18.618], [3.599, 2.907, 24.577], [0.106, 8.162, 24.575], [6.933, 1.684, 20.349], [5.898, 2.335, 14.557], [3.175, 8.625, 18.068], [9.254, 9.086, 13.957], [6.817, 1.967, 17.414], [6.254, 7.435, 11.979], [8.846, 5.418, 14.156], [5.975, 6.672, 15.725], [7.427, 7.414, 14.055], [8.526, 0.964, 13.858], [9.89, 0.004, 11.379], [9.37, 6.956, 15.93], [3.876, 2.981, 15.795], [6.864, 4.616, 15.076], [1.243, 2.449, 20.1], [7.533, 5.539, 11.86], [1.888, 2.791, 14.393], [9.799, 3.264, 14.614], [3.425, 3.014, 18.076], [3.914, 1.622, 13.038]]}, "notes_on_the_results": {"known_limit": "Where our DFT code holds a lanthanide's 4f shell in the core, it uses pslibrary's PAW files with an added f projector. That projector was set by agreement with VASP, so a repeat in VASP isn't wholly independent. "}, "run_times": ["melt and quench of 2 cells with the learned potential PET-MAD, 64 runs (164 atoms): 2,032 to 6,404 s each on 4 vCPUs (AMD EPYC, Intel Xeon).", "r²SCAN relaxation in our DFT code, 127 runs (164 atoms): 385 to 2,608 s each on 16 vCPUs (AMD EPYC, Intel Xeon).", "HSE06 single point in our DFT code, 4 runs (164 atoms): 927 to 1,540 s each on 16 vCPUs (AMD EPYC)."]}